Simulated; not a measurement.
{"formula": "Mg3ZnO4", "space_group": "P-43m", "property": "phonon spectrum", "method": {"name": "harmonic phonons by finite displacements in r²SCAN", "program": "The DFT code for the forces and phonopy 4.13 for the interpolation, with our own scripts for the force constants and sums", "known_error": "In our tests of r²SCAN on insulators without moments, the highest optical frequency at Γ, without any longitudinal shift, was typically 1.3% from the measured one (91 crystals) and the entropy at 298 K 1.2% (62), with nine in ten within about 6 and 4%, but one soft polar mode was 30% too low."}, "notes": ["The force constants are from frozen waves at 6 distinct wavevectors, on a superlattice that is at least 15 Å across.", "The LO–TO splitting is from Born charges and ε∞ found by perturbation theory with r²SCAN.", "The optical frequencies at Γ are without the shift of the longitudinal modes.", "The sums over the modes are given whether or not the crystal survives to each temperature, and leave out anharmonicity and thermal expansion.", "An instability between the calculated wavevectors could be missed, as could a weak one to a uniform strain.", "The Debye temperature is that of a Debye spectrum with the same mean frequency, and can lie far from the usual one, which rests on the sound waves.", "The dispersion's lines are in the reciprocal axes of the conventional cell, and run from Γ up to the wave that doubles the primitive cell. A point with * is interpolated, which is least sure for the lowest branches, and can make a real mode imaginary. At ζ = 0 the longitudinal modes have their shift for that direction.", "The remaining notes are on the crystal's structure and ground state.", "The gap in r²SCAN is typically 20 to 30% too narrow, by our tests."], "caution": "The crystal's structure or ground state is in some doubt; see the notes after the results.", "structure": {"cell": {"a": 4.557}, "sites": [["Mg", "3c", 0, 0.5, 0.5], ["Zn", "1a", 0, 0, 0], ["O", "4e", 0.2518, 0.2518, 0.2518]], "relaxed_in": "r²SCAN", "starting_structure": "a calculated one from the Alexandria database"}, "values": {"has_imaginary_modes": false, "highest_frequency_cm-1": 690, "optical_frequencies_at_gamma_cm-1": [186, 186, 186, 251, 251, 251, 407, 407, 407, 480, 480, 480, 527, 527, 527, 528, 528, 528, 538, 538, 547], "highest_longitudinal_frequency_at_gamma_cm-1": 690, "frequencies_at_zone_boundary_cm-1": {"R": [114, 114, 114, 143, 143, 143, 156, 156, 378, 378, 378, 480, 480, 480, 492, 520, 520, 520, 524, 524, 552, 552, 552, 559], "M": [121, 121, 146, 166, 168, 271, 271, 293, 311, 311, 363, 371, 447, 447, 491, 518, 524, 536, 536, 542, 577, 577, 582, 594], "X": [130, 130, 170, 176, 176, 272, 279, 279, 283, 289, 381, 381, 464, 464, 501, 506, 516, 528, 528, 531, 531, 550, 625, 662]}, "dispersion_cm-1": {"(ζ, 0, 0)": {"ζ = 0": [0, 0, 0, 186, 186, 188, 251, 251, 251, 407, 407, 420, 480, 480, 500, 527, 527, 527, 528, 528, 538, 538, 547, 690], "ζ = 1/8*": [41, 41, 60, 188, 188, 192, 253, 253, 256, 405, 405, 408, 478, 478, 491, 522, 527, 527, 528, 528, 541, 542, 558, 686], "ζ = 1/4*": [80, 80, 116, 189, 189, 206, 260, 260, 270, 375, 397, 397, 472, 472, 489, 512, 527, 527, 530, 530, 535, 546, 588, 677], "ζ = 3/8*": [114, 114, 157, 183, 183, 233, 272, 272, 284, 328, 386, 386, 467, 467, 497, 504, 525, 528, 528, 530, 530, 549, 614, 668], "ζ = 1/2": [130, 130, 170, 176, 176, 272, 279, 279, 283, 289, 381, 381, 464, 464, 501, 506, 516, 528, 528, 531, 531, 550, 625, 662]}, "(ζ, ζ, 0)": {"ζ = 0": [0, 0, 0, 186, 186, 188, 251, 251, 251, 407, 407, 420, 480, 480, 500, 527, 527, 527, 528, 528, 538, 538, 547, 690], "ζ = 1/8*": [33, 67, 95, 187, 190, 198, 247, 254, 269, 391, 402, 411, 461, 475, 495, 523, 526, 526, 528, 528, 542, 556, 556, 683], "ζ = 1/4": [66, 121, 155, 184, 204, 226, 233, 260, 311, 345, 383, 389, 449, 467, 497, 514, 524, 527, 531, 531, 546, 572, 574, 662], "ζ = 3/8*": [100, 138, 158, 171, 190, 238, 267, 278, 316, 326, 365, 371, 447, 456, 494, 520, 525, 527, 534, 535, 552, 577, 584, 628], "ζ = 1/2": [121, 121, 146, 166, 168, 271, 271, 293, 311, 311, 363, 371, 447, 447, 491, 518, 524, 536, 536, 542, 577, 577, 582, 594]}, "(ζ, ζ, ζ)": {"ζ = 0": [0, 0, 0, 186, 186, 188, 251, 251, 251, 407, 407, 420, 480, 480, 500, 527, 527, 527, 528, 528, 538, 538, 547, 690], "ζ = 1/8*": [51, 51, 125, 186, 186, 210, 239, 269, 269, 388, 388, 414, 461, 461, 499, 526, 526, 526, 528, 528, 552, 555, 555, 680], "ζ = 1/4*": [93, 93, 170, 173, 173, 206, 277, 277, 289, 353, 353, 412, 456, 456, 496, 524, 525, 525, 532, 532, 558, 560, 560, 647], "ζ = 3/8*": [114, 114, 141, 154, 154, 165, 199, 199, 364, 372, 372, 440, 469, 469, 490, 521, 523, 523, 529, 529, 554, 554, 558, 596], "ζ = 1/2": [114, 114, 114, 143, 143, 143, 156, 156, 378, 378, 378, 480, 480, 480, 492, 520, 520, 520, 524, 524, 552, 552, 552, 559]}}, "density_of_states": {"bin_width_cm-1": 40, "percent_of_modes": [0, 1, 5, 7, 9, 5, 6, 4, 4, 7, 2, 9, 6, 26, 5, 3, 2, 0]}, "mean_frequency_cm-1": 385, "mean_frequency_by_element_cm-1": {"Mg": 363, "Zn": 185, "O": 452}, "debye_temperature_of_the_mean_frequency_K": 739, "widest_gap_cm-1": 0, "zero_point_energy_meV_per_atom": 71.7, "vibrational_free_energy_meV_per_atom": {"50 K": 72, "100 K": 71, "200 K": 64, "298 K": 51, "600 K": -26, "1000 K": -182}, "vibrational_entropy_J_per_K_mol_atoms": {"50 K": 0.7, "100 K": 3.2, "200 K": 9.9, "298 K": 16.4, "600 K": 31.1, "1000 K": 43.2}, "isochoric_heat_capacity_J_per_K_mol_atoms": {"50 K": 1.8, "100 K": 6.0, "200 K": 13.9, "298 K": 18.4, "600 K": 23.0, "1000 K": 24.2}, "isochoric_specific_heat_at_298_K_J_per_g_K": 0.729, "mean_on_site_force_constant_N_per_m": {"Mg": 222, "Zn": 173, "O": 211}, "rms_displacement_along_one_axis_at_298_K_Å": {"Mg": 0.077, "Zn": 0.08, "O": 0.079}, "rms_displacement_along_one_axis_at_0_K_Å": {"Mg": 0.049, "Zn": 0.042, "O": 0.054}}, "ground_state": {"method": "r²SCAN", "program": "dft", "energy_above_hull_meV_per_atom": 107, "magnetic_order": "none"}, "notes_on_the_results": {"notes": ["The zone's boundary is listed only where a wave doubles the cell. The softest mode there has 75% of its kinetic energy on Zn and 16% on O. Zn moves furthest.", "The spectrum has no gap wider than 6 cm⁻¹.", "The remaining notes are on the crystal's structure and ground state.", "Another structure of this formula, one from the Materials Project in space group Pm-3m, lies 85 meV per atom below the crystal."]}, "run_times": {"this_property": ["r²SCAN single point, 5 runs (8 atoms, 256 k-points): 10 to 29 s each on 4 vCPUs (AMD EPYC), summing to 1.9 min.", "r²SCAN single point, 24 runs: from 13 s to 49 s (both of those: 16 atoms, 128 k-points) on 16 vCPUs (AMD EPYC), summing to 9.1 min.", "r²SCAN DFPT permittivity and Born charges with their ground state (8 atoms, 5×5×5 k-mesh, further k-points of its own for the field's response): 13 s on 4 vCPUs (AMD EPYC).", "phonopy, phonon spectrum and thermal properties from given force constants (8 atoms): 1 s on 4 vCPUs (AMD EPYC).", "phonopy, phonon density of states from given force constants (8 atoms): 2 s on 4 vCPUs (AMD EPYC).", "phonopy, phonon dispersion from given force constants (8 atoms): 1 s on 4 vCPUs (AMD EPYC).", "Together these used 2.6 vCPU-hours."]}}